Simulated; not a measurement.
{"formula": "BaAg2BSe4", "space_group": "I-42m", "property": "Bader charges", "method": {"name": "r²SCAN, with Bader's analysis of the density", "program": "our DFT code", "known_error": "In our tests on over 100 crystals, our DFT code's and VASP's mean charges of an element differed by 0.01 e in the median, and by about 0.3 e at most, in perchlorates, where our DFT code's match a calculation with all the electrons."}, "notes": ["A Bader charge is not an oxidation state: in a salt it's usually smaller, and in an alloy it also counts how the atoms share the space.", "Our own script averages the atoms' charges, and gives any maximum of the density on a bond between two like atoms of a non-metal or metalloid to those atoms.", "Electrons between the atoms, as in an electride, count as an atom's unless the density has a maximum there."], "structure": {"cell": {"a": 6.865, "c": 8.007}, "sites": [["Ag", "4d", 0, 0.5, 0.25], ["Ba", "2a", 0, 0, 0], ["B", "2b", 0, 0, 0.5], ["Se", "8i", 0.1785, 0.1785, 0.3603]], "relaxed_in": "r²SCAN", "starting_structure": "a calculated one from the Alexandria database"}, "values": {"mean_charges_e": {"Ag": 0.32, "Ba": 1.46, "B": 0.88, "Se": -0.74}, "mean_basin_volumes_Å3": {"Ag": 22.1, "Ba": 25.9, "B": 6.6, "Se": 28.0}}, "ground_state": {"method": "r²SCAN", "program": "our DFT code", "energy_above_hull_meV_per_atom": 4, "magnetic_order": "none"}, "run_times": {"this_property": ["Our DFT code, r²SCAN single point with Bader charges (8 atoms, 8×8×8 k-mesh): 21 s on 4 vCPUs (AMD EPYC)."]}}